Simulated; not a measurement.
{"formula": "K3Mo4O13F·3H2O", "space_group": "P-1", "property": "band gap", "method": {"name": "HSE06, without phonons or spin–orbit coupling, but for the values that name the coupling", "program": "dft"}, "notes": ["Coordinates of k are in the reciprocal axes of the conventional cell."], "caution": "The crystal's structure or ground state is in some doubt; see the notes after the results.", "structure": {"cell": {"a": 8.01, "b": 10.528, "c": 10.369, "alpha": 107.65, "beta": 95.2, "gamma": 106.47}, "sites": [["K", "2i", 0.0849, 0.484, 0.325], ["K", "2i", 0.1764, 0.8693, 0.0498], ["K", "2i", 0.3187, 0.8736, 0.6329], ["Mo", "2i", 0.159, 0.2436, 0.6562], ["Mo", "2i", 0.2732, 0.4767, 0.986], ["Mo", "2i", 0.3984, 0.2084, -0.015], ["Mo", "2i", 0.4153, 0.5654, 0.7066], ["O", "2i", -0.03, 0.7387, 0.4759], ["O", "2i", -0.0156, 0.187, 0.2333], ["O", "2i", 0.0892, 0.4052, 0.0444], ["O", "2i", 0.1955, 0.0865, 0.5877], ["O", "2i", 0.1932, 0.4614, 0.8046], ["O", "2i", 0.2114, 0.1366, 0.0438], ["O", "2i", 0.257, 0.5763, 0.5903], ["O", "2i", 0.2953, 0.2766, 0.8608], ["O", "2i", 0.3182, 0.0904, 0.326], ["O", "2i", 0.3369, 0.6599, 0.0711], ["O", "2i", 0.3796, 0.3651, 0.6427], ["O", "2i", 0.3847, 0.3799, 0.3421], ["O", "2i", 0.3468, 0.7431, 0.3694], ["O", "2i", 0.4281, 0.7357, 0.8494], ["O", "2i", 0.4478, 0.0672, 0.8829], ["O", "2i", 0.453, 0.4388, 0.0937], ["H", "2i", 0.0288, 0.1988, 0.3279], ["H", "2i", 0.078, 0.1695, 0.1839], ["H", "2i", 0.3221, 0.7482, 0.2785], ["H", "2i", 0.2615, 0.0665, 0.398], ["H", "2i", 0.3299, 0.1889, 0.3437], ["H", "2i", 0.4489, 0.7097, 0.367], ["F", "2i", 0.0385, 0.8079, 0.256]], "relaxed_in": "r²SCAN", "starting_structure": "a calculated one from the Materials Project"}, "values": {"band_gap_eV": 4.75, "gap_type": "direct", "valence_top_at": "zone-boundary point k = (0.5, 0, −0.5)", "conduction_bottom_at": "zone-boundary point k = (0.5, 0, −0.5)", "least_direct_gap_eV": 4.75, "band_gap_with_spin_orbit_eV": 4.75}, "ground_state": {"method": "r²SCAN", "program": "dft", "energy_above_hull_meV_per_atom": 3, "band_gap_eV": 3.65, "magnetic_order": "none"}, "notes_on_the_results": {"notes": ["The valence bands are as high at the zone-boundary point k = (0.5, −0.5, 0.5), to within 0.01 eV.", "Spin–orbit coupling doesn't change the gap in r²SCAN on this structure, and so is taken not to change HSE06's.", "The remaining notes are on the crystal's structure and ground state.", "The crystal's relaxation moved far from the starting structure."], "on_the_method": {"known_error": "In our tests on 35 oxides of early transition metals to which it gave over 4 eV, HSE06's gap was always wider than the measured one, mostly an edge of absorption, by 1.0 eV on average."}}, "run_times": {"this_property": ["HSE06 single point with band energies (60 atoms, 8 k-points, bands at 4 k-points): 45 s on 32 vCPUs (AMD EPYC).", "r²SCAN+SOC single point with band energies (60 atoms, 12 k-points, with a search for the band edges over many further k-points): 60 s on 16 vCPUs (AMD EPYC).", "Together these used 40 vCPU-minutes.", "Of these, the runs added for a study of the band edges with spin–orbit coupling (methods run: r²SCAN+SOC) used 16 vCPU-minutes.", "A calculation may also rest on runs that weren't added for it."]}}